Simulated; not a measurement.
{"formula": "Ca2BiF", "space_group": "P2_1/c", "property": "point defect", "of": {"defect": "C on Bi's site"}, "method": {"name": "r²SCAN+rVV10 supercell at one k-point, searched from several starting structures in PBEsol, corrected for its size, and set against HSE06's band edges", "program": "VASP 6.6.1, with our DFT code for the band edges and the permittivity, and pydefect 0.10.1 for the correction", "known_error": "Twenty-four acceptors' levels were 0.26 eV from measured ones on average, and mostly too deep, and localised holes were up to 0.8 eV too deep; formation energies were 0.5 eV off for Schottky and Frenkel pairs, nearly all in halides, and a like calculation of neutral oxygen vacancies was 0.8 eV off."}, "notes": ["Charges from +3 to −1 were calculated, in a supercell of 48 atoms whose images lie 9.7 Å apart. There, at one mean-value k-point, away from Γ, VASP relaxed 17 defect structures with PBEsol, and then, with r²SCAN+rVV10, the best at each charge that the defect held. A relaxation stops, often at its first step in the second functional, once it is predicted to gain under 4 meV more in the first or 8 meV in the second, and that gain is counted. One that runs out of steps may have up to 50 meV left. The size correction (after Kumagai and Oba) uses a static permittivity of 13 to 29 by axis.", "F₂ is taken as no richer than at 1000 K and 1 bar, and all else is at 0 K.", "Only the nearest neighbours are listed, so longer bonds may be left out.", "The remaining notes are on the crystal's structure and ground state.", "Without spin–orbit coupling, the gap in r²SCAN+rVV10 of a compound of Pb, Bi or Po can be far wider than the real one, as it is in PbTe and Bi₂Te₃.", "With spin–orbit coupling a gap in r²SCAN+rVV10 is usually too narrow, so it needn't be nearer the real one than the gap without."], "caution": "Some of these results are doubtful; see the notes after them.", "values": {"host_band_gap_eV": 1.56, "stable_charges": [0, -1], "further_charges_may_be_stable": true, "transition_levels": [{"charges": "0/-1", "above_valence_band_eV": 0.47, "below_conduction_band_eV": 1.09, "kind": "hole localised at the defect"}], "formation_energy_with_fermi_level_at_valence_band_top_eV": {"+3": 4.13, "+2": 3.92, "+1": 4.09, "0": 3.37, "-1": 3.84}, "formation_energy_with_fermi_level_in_mid_gap_eV": 3.06, "growth_for_these_energies": {"favours_the_defect": "most", "chemical_potentials_from_elements_at_0_K_eV": {"C": -0.16, "Bi": -1.96}, "in_equilibrium_with": ["the phases into which the crystal would decompose, in its place", "solid CaF₂ from the Materials Project", "solid Ca₅Bi₃F (structure by analogy)", "solid Ca₅Bi₃ from the Materials Project", "solid Ca₂C₃ from our own calculations"]}, "unpaired_electrons": {"0": 1, "-1": 0}, "capture_of_a_carrier": {"charge_before": 0, "captures": "electron", "zero_phonon_line_eV": 1.09, "relaxation_energy_eV": 0.38, "mean_phonon_energy_meV": 29, "huang_rhys_factor": 13.1, "classical_barrier_to_nonradiative_capture_eV": 0.33, "emission_peak_if_radiative_eV": 0.71, "emission_width_at_300_K_eV": 0.35}}, "structure": {"cell": {"a": 9.001, "b": 6.67, "c": 7.064, "beta": 101.91}, "sites": [["Ca", "4e", 0.0428, 0.2398, 0.3807], ["Ca", "4e", 0.3574, 0.5064, 0.2185], ["Bi", "4e", 0.2821, 0.5113, 0.688], ["F", "4e", 0.0993, 0.0449, 0.6561]], "relaxed_in": "r²SCAN+rVV10", "starting_structure": "a calculated one from the Alexandria database"}, "ground_state": {"method": "r²SCAN+rVV10", "program": "our DFT code", "energy_above_hull_meV_per_atom": 18, "magnetic_order": "none"}, "notes_on_the_results": {"notes": ["Aligned by the mean electrostatic potential, HSE06's valence-band top lies 0.11 eV below r²SCAN+rVV10's, and its conduction-band bottom level with r²SCAN+rVV10's, whose gap is 1.45 eV with the supercell's settings. These values leave out spin–orbit coupling, which narrows the ground state's gap by 0.42 eV. Unless it is said below, a deep level stays put while those edges move, so its depth changes by that edge's shift.", "At the level (0/−1) the hole is localised on a single C (one with 5 Ca neighbours). Its energy is taken from the orbital that it empties, in the distorted cell with that orbital filled, since r²SCAN would spread it out, and moves with the valence-band top from r²SCAN to HSE06. It isn't known whether the defect can turn positive, since no starting structure put a second hole into the first one's distortion.", "At a charge of −1, it has 5 Ca at 2.48 to 2.61 Å and 3 F at 3.22 to 3.39 Å, where Bi had 8 Ca at 3.18 to 3.67 Å and 3 F at 3.50 to 3.82 Å (of which 3 Ca are now 3.99 to 4.77 Å away), and lies 0.8 Å off the site, and 3 Ca atoms have moved 0.8 to 0.9 Å towards the defect's site. At a charge of 0 the defect has the localised hole. 49% of its orbital is on one C, with 18% in all on two Ca and 12% on one Bi, up to 4.4 Å away. The C's 5 bonds to Ca, of 2.48 to 2.61 Å, change by between −0.02 and +0.16 Å.", "At a charge of +1 it or the atoms near it can rearrange, but the best such structure that was found misses being stable by 0.72 eV where it comes nearest: it has 5 Ca at 2.46 to 2.77 Å, 1 Bi at 2.55 Å and 2 F at 2.85 to 3.04 Å, where Bi had 8 Ca at 3.18 to 3.67 Å and 3 F at 3.50 to 3.82 Å (of which 4 Ca are now 4.33 to 6.01 Å away and 2 F are now 4.25 to 5.48 Å away), and lies 2.2 Å off the site, and one Ca atom has moved 0.9 Å towards the defect's site.", "These energies put the crystal 18 meV per atom above its competing phases of other formulas, which is within the functional's error, so it is taken as level with them, which narrows the chemical potentials' range or fixes them.", "At a charge of 0 the defect can capture an electron from the conduction-band bottom, which frees 1.09 eV. The atoms then move, by 2.9 amu^½ Å in mass-weighted distance, and give 0.38 eV to phonons, so the emission peaks at 0.71 eV. Of that relaxation, 0.15 eV is the correction for the cell's size, mostly for the ions' polarisation beyond it. The motion and its forces are only those within the cell. By the forces that set off that motion, the phonons' mean energy is 29 meV, and so the Huang–Rhys factor is 13. That makes the band 0.25 eV wide at half its height in the cold, and 0.35 eV at 300 K. The two states' parabolas cross 0.33 eV up, which is the classical barrier to capture without light. Any error in HSE06's gap passes into these energies. Stiff modes rule the phonons' mean energy, so the Huang–Rhys factor is a lower bound. In our tests in GaN, this method's emission peaks were 0.15 to 0.9 eV too low.", "At a charge of +3 at least one starting structure didn't settle, or rearranged the whole cell, and is left out."]}, "run_times": {"this_property": ["Our DFT code, r²SCAN single point (16 atoms, 24 k-points): 14 s on 4 vCPUs (AMD EPYC).", "Our DFT code, r²SCAN single point (16 atoms, 90 k-points): 11 s on 16 vCPUs (AMD EPYC).", "Our DFT code, r²SCAN single point with band energies (16 atoms, 24 k-points, bands at 74 k-points): 17 s on 16 vCPUs (AMD EPYC).", "Our DFT code, r²SCAN single point with band energies, 3 runs (16 atoms): from 17 s (24 k-points, bands at 10 k-points) to 24 s (24 k-points, bands at 22 k-points) on 4 vCPUs (AMD EPYC), summing to 62 s.", "Our DFT code, HSE06 single point with band energies (16 atoms, 40 k-points, bands at 2 k-points): 2.1 min on 32 vCPUs (AMD EPYC).", "Our DFT code, r²SCAN DFPT Γ-point phonons, permittivity and Born charges with their ground state (16 atoms, 36 k-points, 100-point k-mesh for the density and further k-points of its own for the field's response): 2.0 min on 16 vCPUs (AMD EPYC).", "pydefect, finite-size charge corrections, 22 runs: 2 to 3 s each on 4 vCPUs (AMD EPYC), summing to 46 s.", "Its runs, timed or not, include those on the perfect crystal, and any on an element, but not those behind its hull of competing phases."]}}